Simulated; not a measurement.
{"formula": "Pd8PtTe2", "space_group": "C2/m", "property": "orbital make-up of the electronic states", "method": {"name": "r²SCAN, with Löwdin's projections of the states", "program": "our DFT code", "known_error": "In our tests on 61 crystals, our DFT code and VASP agreed within 0.05 eV on a centre and 1 point on a share nine times in ten, but another choice of orbitals often changes a share by 10 to 60% of itself, and typically moves a centre by 0.1 eV, or by 0.3 for an early metal's d and 0.7 for a metal's p."}, "notes": ["Our DFT code projects the states on free atoms' orbitals, made orthogonal by Löwdin's method, and our own script averages over energy, so counts and shares are approximate.", "A shell's centre is the mean energy of the middle 80% of its filled states, over all its element's atoms, and its marks are the means around their 10% and 90% points. Its count includes its share of the bonds, so a formally empty shell has one too.", "Energies are from the Fermi level, and states are counted down to −12 eV, or −17 for Te 5s and Te 5p. A shell may have gaps between its marks, so its centre is a mean and needn't be a level. Weight in a distant band can pull a mark far out, and the centre too.", "Densities of states are of both spins, and are converged to about 5%, except beside narrow peaks and in dips. Those at the Fermi level are averaged over about 0.1 eV, so beside a steep edge they take in its tail.", "The rest of the states lies in shells that aren't named, such as most elements' outer s, or in no orbital, as between the atoms. Most metals' empty p shells aren't projected on, so their neighbours' counts and shares take in part of that weight.", "These states are calculated without spin–orbit coupling, which would split Pt 5d and Te 5p."], "values": {"filled_shells": {"Pd 4d": {"electrons_per_atom": 9.3, "centre_eV": -2.72, "lower_mark_eV": -4.8, "upper_mark_eV": -0.9}, "Pt 5d": {"electrons_per_atom": 9.1, "centre_eV": -2.56, "lower_mark_eV": -4.6, "upper_mark_eV": -0.4}, "Te 5s": {"electrons_per_atom": 1.7, "centre_eV": -12.44, "lower_mark_eV": -13.5, "upper_mark_eV": -4.4}, "Te 5p": {"electrons_per_atom": 3.8, "centre_eV": -5.03, "lower_mark_eV": -6.7, "upper_mark_eV": -1.2}}, "states_at_the_fermi_level_per_eV_per_atom": 0.59, "mean_states_per_eV_per_atom_in_ranges_from_the_fermi_level": {"−1.5 to 0 eV": 1.31, "−0.3 to 0 eV": 0.69, "0 to 0.3 eV": 0.56, "0 to 1.5 eV": 0.42}, "shares_at_the_fermi_level_percent": {"Pd 4d": 55, "Pt 5d": 20, "Te 5p": 14, "Te 5s": 2, "the rest": 10}, "states_at_the_fermi_level_per_eV_per_atom_of_its_element": {"Pd 4d": 0.44, "Pt 5d": 1.3, "Te 5s": 0.053, "Te 5p": 0.44}}, "structure": {"cell": {"a": 15.275, "b": 4.064, "c": 6.264, "beta": 108.9}, "sites": [["Pd", "4i", 0.0847, 0, 0.458], ["Pd", "4i", 0.1759, 0, 0.9362], ["Pd", "4i", 0.3632, 0, 0.7971], ["Pd", "4i", 0.4622, 0, 0.2539], ["Pt", "2a", 0, 0, 0], ["Te", "4i", 0.306, 0, 0.3388]], "relaxed_in": "r²SCAN", "starting_structure": "a calculated one from the Alexandria database"}, "ground_state": {"method": "r²SCAN", "program": "our DFT code", "energy_above_hull_meV_per_atom": 29, "magnetic_order": "none"}, "notes_on_the_results": {"notes": ["Within 1.5 eV of the Fermi level the density of states, per eV and atom and averaged over about 0.1 eV, is highest (1.69) at the lower end of that range. Within 1.5 eV of the Fermi level it is lowest (0.25) at +1.25 eV."]}, "run_times": {"this_property": ["Our DFT code, r²SCAN single point with density of states (11 atoms, 486 k-points, 3,179-point k-mesh for the density of states): 62 s on 16 vCPUs (AMD EPYC)."]}}